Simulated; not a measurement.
{"formula": "C18H20N4O8", "space_group": "P-1", "property": "spin–orbit splittings at the band edges", "method": {"name": "r²SCAN with spin–orbit coupling", "program": "dft", "known_error": "In our tests on 11 semiconductors with no atom heavier than tellurium, r²SCAN's split-off energies were typically 5% under the measured ones (in Carrier and Wei, arXiv:cond-mat/0403409), while its gaps are usually too narrow, and its spin splittings have had only one test against measurement (Sakano et al., arXiv:1205.3005)."}, "notes": ["The bands, and so the gap, were made self-consistent with spin–orbit coupling, with no atom moved.", "The crystal has an inversion, which with time reversal keeps every level twofold, so no band's spins are split.", "Coordinates of k are in the reciprocal axes of the conventional cell.", "The remaining notes are on the crystal's structure and ground state.", "In a crystal of molecules, the gap in r²SCAN+rVV10 was typically 35 to 45% narrower than by G₀W₀ in our tests."], "caution": "The crystal's structure or ground state is in some doubt; see the notes after the results.", "structure": {"cell": {"a": 6.817, "b": 7.168, "c": 9.855, "alpha": 92.35, "beta": 92.33, "gamma": 112.33}, "sites": [["C", "2i", -0.0239, 0.2596, 0.0071], ["C", "2i", 0.0683, 0.1153, 0.7601], ["C", "2i", 0.1354, 0.8893, 0.221], ["C", "2i", 0.1149, 0.6307, 0.6092], ["C", "2i", 0.1794, 0.8153, 0.0977], ["C", "2i", 0.203, 0.5006, 0.5275], ["C", "2i", 0.1771, 0.2619, 0.9858], ["C", "2i", 0.2268, 0.1926, 0.8633], ["C", "2i", 0.3084, 0.9608, 0.3315], ["H", "2i", -0.0574, 0.3136, 0.1039], ["H", "2i", 0.0334, 0.5485, 0.6953], ["H", "2i", 0.1058, 0.0622, 0.6638], ["H", "2i", 0.1889, 0.1561, 0.4231], ["H", "2i", 0.2414, 0.7729, 0.6465], ["H", "2i", 0.3368, 0.8185, 0.0836], ["H", "2i", 0.2899, 0.5816, 0.443], ["H", "2i", 0.3087, 0.4556, 0.5929], ["H", "2i", 0.385, 0.1995, 0.8467], ["H", "2i", 0.402, 0.122, 0.5115], ["O", "2i", 0.0332, 0.3193, 0.4739], ["O", "2i", 0.2993, 0.4144, 0.2004], ["O", "2i", 0.4505, 0.8919, 0.3317], ["O", "2i", 0.4899, 0.6822, 0.9159], ["N", "2i", 0.3016, 0.0954, 0.4265], ["N", "2i", 0.3401, 0.3372, 0.0977]], "relaxed_in": "r²SCAN+rVV10", "starting_structure": "a measured one from the Crystallography Open Database"}, "values": {"r²SCAN_gap_without_the_coupling_eV": 2.03, "r²SCAN_gap_with_the_coupling_eV": 2.03, "valence_top_at": "near k = (−0.54, 0.12, 0.12)", "conduction_bottom_at": "near k = (0.19, 0.26, 0.12)", "valence_spin_splitting_meV": 0, "valence_spin_splitting_coefficient_α_eV_Å": 0, "conduction_spin_splitting_meV": 0, "conduction_spin_splitting_coefficient_α_eV_Å": 0}, "ground_state": {"method": "r²SCAN+rVV10", "program": "dft", "energy_above_hull_meV_per_atom": 334, "magnetic_order": "none"}, "notes_on_the_results": {"notes": ["Without the coupling, neither edge is a threefold level that lies clear of the other bands, so no split-off energy is given.", "The remaining notes are on the crystal's structure and ground state.", "The crystal's relaxation moved far from the starting structure.", "Its volume ends 6% smaller than in the measured structure from which it began. The calculation leaves out thermal and zero-point expansion."]}, "run_times": {"this_property": ["r²SCAN single point, 2 runs (50 atoms): 6 s (24 k-points) and 18 s (100 k-points) on 16 vCPUs (AMD EPYC).", "r²SCAN single point with band energies, 3 runs (50 atoms, 24 k-points): from 9 s (bands at 15 k-points) to 18 s (bands at 91 k-points) on 16 vCPUs (AMD EPYC), summing to 41 s.", "r²SCAN+SOC single point with band energies (50 atoms, 24 k-points, with a search for the band edges over many further k-points): 21 s on 16 vCPUs (AMD EPYC).", "Together these used 23 vCPU-minutes."]}}